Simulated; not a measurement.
{"formula": "Ba3Ti2O6", "space_group": "I4/mmm", "property": "Bader charges", "method": {"name": "r²SCAN+U (U = 1.4 eV on Ti), with Bader's analysis of the density", "program": "our DFT code", "known_error": "In our tests on over 100 crystals, our DFT code's and VASP's mean charges of an element differed by 0.01 e in the median, and by about 0.3 e at most, in perchlorates, where our DFT code's match a calculation with all the electrons."}, "notes": ["Sites are numbered by element in the order of the structure's list, and are given only where an element's atoms differ by 0.05 e or more.", "A Bader charge is not an oxidation state: in a salt it's usually smaller, and in an alloy it also counts how the atoms share the space.", "Our own script averages the atoms' charges, and gives any maximum of the density on a bond between two like atoms of a non-metal or metalloid to those atoms.", "Electrons between the atoms, as in an electride, count as an atom's unless the density has a maximum there.", "The remaining notes are on the crystal's structure and ground state.", "r²SCAN+U can choose the wrong magnetic order, or give one to a crystal that really has none.", "A U can give moments to a compound with one d electron that really has none, as it does the metal SrVO₃, and VO₂, whose ions really pair."], "caution": "The crystal's structure or ground state is in some doubt; see the notes after the results.", "values": {"mean_charges_e": {"Ba": 1.48, "Ti": 1.91, "O": -1.38}, "charges_of_unlike_sites_e": {"Ba1": 1.37, "Ba2": 1.53}, "mean_basin_volumes_Å3": {"Ba": 23.3, "Ti": 10.8, "O": 13.8}}, "structure": {"cell": {"a": 4.019, "c": 21.571}, "sites": [["Ba", "2a", 0, 0, 0], ["Ba", "4e", 0, 0, 0.1819], ["Ti", "4e", 0, 0, 0.3992], ["O", "4e", 0, 0, 0.3107], ["O", "8g", 0, 0.5, 0.0922]], "relaxed_in": "r²SCAN+U (U = 1.4 eV on Ti)", "starting_structure": "a calculated one from the Alexandria database"}, "ground_state": {"method": "r²SCAN+U", "program": "our DFT code", "energy_above_hull_meV_per_atom": 58, "magnetic_order": "ferromagnetic", "kind_of_order_is_decided_in_this_method": false}, "notes_on_the_results": {"notes": ["The remaining notes are on the crystal's structure and ground state.", "The lowest calculated mixture of competing phases rests on the fitted energy of Ti, with which that metal's compounds are usually off by 0.1 eV for each of its atoms, and seldom by over 0.3. Alloys and other metal-rich compounds of Ti are left out in r²SCAN+U, and one of them might lower the mixture.", "The magnetic order is undecided, since the lowest states are too close to rank with confidence.", "The crystal comes out as a metal with its U, which suits insulators: a U favours moments, and an order of charges or orbitals that would open a gap can be missed."]}, "run_times": {"this_property": ["Our DFT code, r²SCAN+U single point with Bader charges (11 atoms, 576 k-points, spin-polarised): 23 s on 16 vCPUs (AMD EPYC)."]}}